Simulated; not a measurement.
{"formula": "ScRhPd2", "space_group": "P4/mmm", "property": "plasma frequency and Fermi velocity", "method": {"name": "r²SCAN", "program": "The DFT code and BoltzTraP2 26.3.1", "known_error": "In our tests on 28 metals, its plasma frequencies missed the measured ones by 13% in the median and were mostly too high, most of all in the magnets Fe and FeSn, at 1.7 and 2.6 times the measured."}, "notes": ["BoltzTraP2 interpolated the bands from 294 irreducible k-points. The sums over the Fermi surface are at 300 K, without spin–orbit coupling. The plasma frequency is Drude's, unscreened. All electrons are taken to have one mean free path λ, which isn't calculated. Correlations that make electrons heavier are left out."], "structure": {"cell": {"a": 3.934, "c": 3.973}, "sites": [["Sc", "1a", 0, 0, 0], ["Rh", "1c", 0.5, 0.5, 0], ["Pd", "2e", 0, 0.5, 0.5]], "relaxed_in": "r²SCAN", "starting_structure": "a calculated one from the Alexandria database"}, "values": {"plasma_frequency_eV": 5.03, "rms_fermi_velocity_1e5_m_per_s": 3.79, "resistivity_times_mean_free_path_1e-16_ohm_m2": 8.05, "lowest_plasma_frequency_eV": 4.81, "highest_plasma_frequency_eV": 5.43, "resistivity_times_mean_free_path_along_best_axis_1e-16_ohm_m2": 6.58, "resistivity_times_mean_free_path_along_worst_axis_1e-16_ohm_m2": 9.06}, "ground_state": {"method": "r²SCAN", "program": "dft", "energy_above_hull_meV_per_atom": 66, "magnetic_order": "none"}, "notes_on_the_results": {"notes": ["The plasma frequency is 4.81 eV in the ab plane and 5.43 along c, with a root mean square of 5.03. On their own k-mesh, these sums have 1.04 states per eV and atom at the Fermi level.", "The resistivity times λ is 9.06 × 10⁻¹⁶ Ω m² in the ab plane and 6.58 along c, with a harmonic mean of 8.05."]}, "run_times": {"this_property": ["r²SCAN single point with band energies, 3 runs (4 atoms, 686 k-points): from 11 s (bands at 120 k-points) to 15 s (bands at 320 k-points) on 4 vCPUs (AMD EPYC), summing to 39 s.", "BoltzTraP2, band interpolation and Boltzmann transport, 2 runs (4 atoms, 5 bands): 7 s (120 irreducible k-points) and 8 s (294 irreducible k-points) on 4 vCPUs (Intel Xeon).", "Together these used 3.6 vCPU-minutes."]}}